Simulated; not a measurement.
{"formula": "CoW3(PO4)6", "space_group": "R3", "property": "band gap", "method": {"name": "HSE06, without phonons or spin–orbit coupling", "program": "dft", "known_error": "In our tests on 44 magnetic insulators of 3d metals, HSE06 missed the measured gap, mostly an edge of absorption, by 0.7 eV on average, and was usually too wide."}, "notes": ["Those differ slightly, which adds to the error of any difference between the runs, and can by itself fail a check.", "The least direct gap is taken within one spin.", "HSE06's band edges were sought on its k-mesh, at points where the ground state's bands lie at or near their edges, and where its own levels pointed to a narrower gap. So a place that symmetry doesn't fix is usually taken from those bands, and is only rough.", "Spin–orbit coupling, which is left out, may change this gap.", "An atomic sphere holds only a third to three quarters of a 4d or 5d ion's spin.", "Coordinates of k are in the reciprocal axes of the conventional cell.", "The remaining notes are on the crystal's structure and ground state.", "The gap in r²SCAN+U may be too narrow, but a U on Mo or W can also open a gap in a crystal that is really a metal.", "The magnetic orders were compared without spin–orbit coupling, which is strong on W, and can change which is lowest.", "r²SCAN+U can choose the wrong magnetic order, or give one to a crystal that really has none."], "caution": "Some of these results are doubtful; see the notes after them.", "values": {"band_gap_eV": 1.23, "gap_type": "indirect", "valence_top_at": "Γ", "conduction_bottom_at": "near k = (0.4, −0.27, 0.47)", "least_direct_gap_eV": 1.28, "least_direct_gap_at": "near k = (0, 0, 0.24)", "band_gap_with_spin_orbit_eV": null, "sizes_of_the_largest_moments_within_atomic_spheres_μB": {"Co": 2.66, "W": 0.45}}, "structure": {"cell": {"a": 8.602, "c": 21.789}, "sites": [["Co", "3a", 0, 0, -0.0013], ["W", "3a", 0, 0, 0.2176], ["W", "3a", 0, 0, 0.5011], ["W", "3a", 0, 0, 0.7162], ["P", "9b", 0.0051, 0.2841, 0.1071], ["P", "9b", -0.0012, 0.7149, 0.6104], ["O", "9b", -0.0176, 0.8142, 0.5526], ["O", "9b", 0.0504, 0.2098, 0.766], ["O", "9b", 0.0095, 0.8224, 0.2699], ["O", "9b", 0.069, 0.2233, 0.0545], ["O", "9b", 0.1483, 0.4696, 0.8348], ["O", "9b", 0.1464, 0.488, 0.12], ["O", "9b", 0.1769, 0.7199, 0.3331], ["O", "9b", 0.1805, 0.739, 0.6134]], "relaxed_in": "r²SCAN+U (U = 2.3 eV on Co and 3 eV on W)", "starting_structure": "a calculated one from the Materials Project"}, "ground_state": {"method": "r²SCAN+U", "program": "dft", "energy_above_hull_meV_per_atom": 17, "band_gap_eV": 1.24, "band_gap_with_spin_orbit_eV": 1.14, "magnetic_order": "ferrimagnetic", "kind_of_order_is_decided_in_this_method": false}, "notes_on_the_results": {"notes": ["Both edges belong to the minority spin.", "HSE06 can hold up moments and open a false gap in a compound of a 4d or 5d metal that is really a metal, as many ruthenates and molybdates are.", "HSE06 with spin–orbit coupling isn't set up here for magnets. The change that the coupling makes in r²SCAN+U would leave a gap of 1.13 eV, but what it does to this partly filled shell there needn't hold in HSE06.", "The remaining notes are on the crystal's structure and ground state.", "The magnetic order is undecided, since the lowest states are too close to rank with confidence.", "The gap depends on the order: in r²SCAN+U and on the same k-points, another state, with opposed spins and no net moment, has a gap that is 0.13 eV wider."]}, "run_times": {"this_property": ["HSE06 single point with band energies (34 atoms, 16 k-points, bands at 5 k-points, spin-polarised): 2.0 min on 16 vCPUs (Intel Xeon 6975P-C).", "PBEsol+U single point, 2 runs (34 atoms, 9 k-points, spin-polarised): 17 to 18 s each on 4 vCPUs.", "PBEsol+U search for the lowest filling of the orbitals (34 atoms, 9 k-points, spin-polarised, light settings): 2.9 min on 4 vCPUs (Intel Xeon 6975P-C).", "HSE06 single point with band energies (34 atoms, 16 k-points, bands at 5 k-points, spin-polarised): 4.0 min on 16 vCPUs (AMD EPYC).", "Together these used 1.9 vCPU-hours."]}}